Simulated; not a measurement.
{"title": "A matched pair for the selective deposition of HfO₂: Hf(MeCp)₂Me(OMe), with aniline as the inhibitor, on Cu(111) and on HfO₂", "precursor": "Hf(MeCp)₂Me(OMe) [methoxo(methyl)bis(methylcyclopentadienyl)hafnium]", "inhibitor": "aniline", "co-reactant": "H₂O [water]", "series": ["Selective deposition: each precursor, after aniline, on two surfaces. The first is bare Cu(111), and the second is amorphous HfO₂ with 6.7 OH per nm²", "Selective deposition: Hf(MeCp)₂Me(OMe) [methoxo(methyl)bis(methylcyclopentadienyl)hafnium], after each inhibitor, on two surfaces. The first is bare Cu(111), and the second is amorphous HfO₂ with 6.7 OH per nm²"], "method": "Plane-wave PAW DFT, on periodic slabs. Learned potentials quenched any glass and proposed the poses and paths, and r²SCAN+rVV10 refined the lowest, so it gives the structures, bond lengths and charges. The other functionals' energies are single points on those structures, with hybrids only where the slab has a gap. A lower pose or path may exist, and only a few sorts of first reaction were searched. On a layer those were up to three sorts at what is left of the surface, and one attack on the inhibitor.", "known_errors": "Such calculations failed our test of whether they predict a measured selectivity. A kinetic rule, which we fixed beforehand, turned their energies into a call of growth on one surface, on the other, or with no selectivity. It was right for 22 of 50 published cases (44%), where always saying “no selectivity” is right for 25. Of the 25 selective cases it got 6 and had 3 backwards, and it called 9 of the other 25 selective. Where all the functionals agreed it was right for 19 of 38. On 24 further cases it got 11, as does that same guess. This tests the slabs, the energies and that rule together, and says nothing of any one energy's accuracy. The simpler comparisons of rates that are given here weren't tested themselves, and neither they nor the methods' agreement should be read as a forecast of whether or where a film grows. Each surface is one small, ideal patch, which is taken to stay as it is. A rate is that of the most reactive site that was found, however scarce, so a face with few such sites can seem as reactive as one with many. Steps, grain boundaries, dirt, later reactions, the precursor's decomposition in the gas and the growth of nuclei are left out, so a ratio of first steps' rates isn't a film's selectivity. This method's transition states missed our check against measurements: r²SCAN+rVV10 put 18 of 19, mostly of small molecules on silicon and metals, lower against the gas than experiments do, and was off by 0.38 eV on average (76% of their mean size, or 3.7 decades in a rate at 250 °C), and rev-vdW-DF2 by 0.30 eV (59%). A second check judged r²SCAN+rVV10's mean errors by pass marks that we fixed beforehand. Its measurements are mostly of small molecules, and its desorptions mostly of weakly bound ones, near 200 K. The 55 free-energy barriers to desorption from metals were 22% off, mostly too high, which passes, but is no better than guessing one value for all (rev-vdW-DF2 was 30% off, mostly too low, and misses). Without Au and Ag r²SCAN+rVV10's error is 32%, which would miss. The 31 on bare oxides and graphite were 18% off, which passes (rev-vdW-DF2 was 29% off, and misses). The 20 prefactors of desorption were 1.5 decades off, mostly too high, which only just passes, but is no better than guessing one value for all. The 16 free-energy barriers to a first reaction on metals were 26% off, mostly too low, which misses (rev-vdW-DF2 was 26% off, mostly too low, and misses). The 14 free-energy barriers to a layer's decomposition on metals were 51% off, mostly too high, which misses, and is no better than guessing one value for all (rev-vdW-DF2 was 50% off, and misses). The worst was four times too high, in a perfect layer that left its fragments no free site, and 3 more layers gave no value. The 10 chances that a precursor reacts at a collision were 4.2 decades off, too high in 8, which misses, and is no better than guessing one value for all (rev-vdW-DF2 was 4.0 decades off, too high in 8, and misses). About half of those references are our estimates from the dose that saturates a face, whereas the calculation is for its best site. The 12 chances that H₂ or CH₄ reacts at a collision with a metal were 1.6 decades off, too high in 12, which passes (rev-vdW-DF2 was 1.0 decades off, too high in 10, and passes). The 43 full layers' densities were 27% off, which misses. On metals the outcome was right for 42 of 43 molecules that react on heating, and 18 of 27 that leave whole, which misses. Another 5 of its slowest cases hadn't ended. No rate was checked for a precursor of Mo, Ru or Hf, on a native oxide, or for any precursor on a layer.", "definitions": "Energies are electronic ones, in eV, with no zero-point term. A binding energy, a top and a reaction energy count from the surface and the molecule apart, and are negative where they lie lower. A reaction's top is its highest saddle, or what stands in for one, and its products may lie higher still. Its barrier is that top above the whole molecule's bound state, as it's given. No barrier was searched between that state and the gas or a path's start, so the desorption barrier is taken as the binding's size. A reaction's values are those of the site where its path was followed, and its product may lie lower at another. A table of the fastest reaction's rates takes each method's own fastest at each temperature. But on a layer each reaction's way in from the gas was followed too, and gives the top where it's the harder step. A layer's loss counts from the intact layer, with any co-reactant apart. It's that of one of the better-held molecules, so a weaker one may go sooner, and the last ones later. A method that has no value for it is given r²SCAN+rVV10's in the fates. Those and the uptakes are a freshly dosed layer's, before any co-reactant. A star marks what is bound to the surface, and ·H a molecule or ligand that has taken up a hydrogen.", "rates": {"about": "Rates are by transition-state theory, from each named method's energies on r²SCAN+rVV10's structures, with a value for each temperature. The spread is the range of the methods' logarithms. rev-vdW-DF2 and optB88-vdW are close kin, so their agreement shows little. Gases are ideal, with their translation, rigid rotation, symmetry number and spin. Calculated vibrations are r²SCAN+rVV10's harmonic ones, of the whole molecule and of the surface's light atoms that it engages. A small imaginary one counts as real, and any under 50 cm⁻¹ is raised to that. Estimated vibrations come from a rule of ours, which turns a gas's rigid motions into soft vibrations and is fitted to calculated ones, so their prefactors are only typical ones. On 919 calculated states, most of them outside that fit, it misses the free energy's thermal part by 12% on average (about 13-fold in a rate at 280 °C), and by far more with bulky ligands, so it's shifted to match a like calculated state where there is one. For a bulky precursor that is bonded or reacting on an insulator's layer, that shift instead comes from fits of ours to how tightly its structure is held, made on about 4,000 calculated states. With each face left out in turn, they miss those states' thermal part by 5% on average (about threefold in a rate at 250 °C). They're less sure in the most crowded states, and at a top that is no saddle. On a conductor's layer the same fits are used, and are less sure, since they were made on insulators. They're corrected there by half of their mean miss on the clean face, for that precursor or else for others. Every site is taken to cover 0.2 nm², to match the calculated one, to ignore its neighbours and to trap each molecule that strikes it while it's empty. Desorption follows from that by detailed balance. “At once” marks a constant over kT/h, about 10¹³ s⁻¹, where this theory fails and no spread is given. A reaction's rate is how fast an unreacted site is converted for good, if that were its only reaction. A product can fall back until its by-product leaves, or until a further step uses it up, which is assumed to take a second. Only the time that a site spends unreacted is counted, so a rate can exceed that step's. A layer's group that leaves as a molecule counts as lost only once it's in the gas. An H atom that splits off an arriving molecule on a metal is assumed not to return. The rate includes the wait for a molecule, so it can't exceed the collisions, and methods that all reach that limit may still differ on the barrier. Tunnelling, other conformers and a weakly bound molecule's free gliding are left out, so the spread isn't the whole error. These are single steps on an ideal face, and not rates of growth.", "celsius": [150, 250, 350], "pressures_Pa": {"precursor": 10, "inhibitor": 100, "co-reactant": 100}}, "surfaces": {"Cu(111)": {"is": "bare Cu(111)", "work_function_eV": {"r²SCAN+rVV10": 4.94}}, "HfO₂": {"is": "amorphous HfO₂ with 6.7 OH per nm²", "note": "This is one patch of 1.2 nm² of one glass, whose sites differ from each other and from other patches'.", "slab's_band_edges_from_the_vacuum_eV": {"r²SCAN+rVV10": {"highest_filled": -5.69, "lowest_empty": -1.4}, "HSE06-D3(BJ)": {"highest_filled": -6.39, "lowest_empty": -1.07}}}}, "precursor_on_the_clean_surfaces": {"Cu(111)": {"cell": "1.48 nm², 108 atoms before the gas, 3×3 k-points and 540 eV", "whole_molecule": {"held_by": "no bond or hydrogen bond, going by distances", "shortest_distances_Å": {"its H to the face's Cu": 1.98}, "bader_charge_of_the_bound_molecule_e": 0.03, "binding_energy_eV": {"r²SCAN+rVV10": -1.19, "rev-vdW-DF2": -0.87, "optB88-vdW": -1.08, "spread": "0.32 eV (27%)"}, "vibrations": "calculated", "desorption": {"log10_prefactor_per_second_at_250_C": 18.1, "log10_rate_constant_per_second": {"r²SCAN+rVV10": [4.6, 7.2, 9.0], "rev-vdW-DF2": [8.3, 10.2, 11.5], "optB88-vdW": [5.9, 8.3, 9.8], "spread": [3.7, 3.0, 2.5]}}}, "fastest_reaction_by_r²SCAN+rVV10_at_250_C": {"equation": "Hf(MeCp)₂Me(OMe) → C₁₄H₁₉HfO* + H*, by C–H scission", "doubts": ["Some of these results are doubtful; see the notes after them."], "sort": "scission of one of its C–H bonds", "bader_charge_of_the_gas's_atoms_at_its_end_e": -0.62, "reaction_energy_eV": {"r²SCAN+rVV10": -1.23, "rev-vdW-DF2": -0.53, "optB88-vdW": -0.6, "spread": "0.70 eV (57%)"}, "vibrations": "calculated", "log10_prefactor_per_second_at_250_C": 10.9, "notes_on_the_results": {"doubts": ["By r²SCAN+rVV10 at 250 °C its H could return within a second, so its rate holds only if that H is carried off.", "Its reaction energy is that of a lower form of the product, to which no way was calculated."]}}, "other_reactions": [{"equation": "Hf(MeCp)₂Me(OMe) → Hf(MeCp)₂(OMe)* + Me*", "doubts": ["Some of these results are doubtful; see the notes after them."], "notes_on_the_results": {"doubts": ["Its top is a constrained structure, and no saddle.", "At 250 °C its product mostly falls back."]}}]}}, "inhibitor_on_the_clean_surfaces": {"Cu(111)": {"cell": "0.88 nm², 64 atoms before the gas, 4×4 k-points and 510 eV", "whole_molecule": {"held_by": "1 bond between its N and the face's Cu", "shortest_distances_Å": {"its N to the face's Cu": 2.21}, "bader_charge_of_the_bound_molecule_e": 0.06, "binding_energy_eV": {"r²SCAN+rVV10": -1.18, "rev-vdW-DF2": -0.86, "optB88-vdW": -0.96, "spread": "0.32 eV (27%)"}, "vibrations": "calculated", "desorption": {"log10_prefactor_per_second_at_250_C": 17.2, "log10_rate_constant_per_second": {"r²SCAN+rVV10": [4.3, 6.8, 8.4], "rev-vdW-DF2": [8.1, 9.8, 11.0], "optB88-vdW": [6.9, 8.9, 10.2], "spread": [3.8, 3.0, 2.6]}}}, "fastest_reaction_by_r²SCAN+rVV10_at_250_C": {"equation": "aniline → NHPh* + H*, by N–H scission", "doubts": ["Some of these results are doubtful; see the notes after them."], "sort": "scission of its N–H bond", "lengths_at_its_top_Å": {"N–H, parting": 1.62}, "bader_charge_of_the_gas's_atoms_at_its_end_e": -0.78, "reaction_energy_eV": {"r²SCAN+rVV10": -0.78, "rev-vdW-DF2": -0.26, "optB88-vdW": -0.29, "spread": "0.52 eV (67%)"}, "vibrations": "calculated", "log10_prefactor_per_second_at_250_C": 12.5, "notes_on_the_results": {"doubts": ["By r²SCAN+rVV10 at 250 °C its H could return within a second, so its rate holds only if that H is carried off.", "Its reaction energy is that of a lower form of the product, to which no way was calculated."]}}, "other_reactions": [{"equation": "aniline → C₆H₆N* + H*, by C–H scission", "r²SCAN+rVV10": {"reaction_energy_eV": -0.48}}]}, "HfO₂": {"cell": "1.19 nm², 105 atoms before the gas, 1×1 k-points and 540 eV", "whole_molecule": {"held_by": "1 bond between its N and the face's Hf and 1 hydrogen bond between its H and the face's O", "shortest_distances_Å": {"its N to the face's Hf": 2.45, "its H to the face's O": 1.93}, "bader_charge_of_the_bound_molecule_e": 0.05, "binding_energy_eV": {"r²SCAN+rVV10": -1.4, "rev-vdW-DF2": -1.18, "optB88-vdW": -1.42, "HSE06-D3(BJ)": -1.54}, "vibrations": "calculated", "desorption": {"log10_prefactor_per_second_at_250_C": 18.3, "log10_rate_constant_per_second": {"r²SCAN+rVV10": [3.1, 6.0, 8.0], "rev-vdW-DF2": [5.7, 8.1, 9.7], "optB88-vdW": [2.8, 5.8, 7.8], "HSE06-D3(BJ)": [1.4, 4.7, 6.9], "ωB97M-V": [1.9, 5.1, 7.2], "spread": [4.3, 3.4, 2.8]}}}, "fastest_reaction_by_r²SCAN+rVV10_at_250_C": {"equation": "OH* + aniline → NHPh* + H₂O", "sort": "condensation of its N–H with the face's O–H group", "lengths_at_its_top_Å": {"N–H, parting": 1.44, "H–O, forming": 1.11, "Hf–N, forming": 2.28}, "reaction_energy_with_the_by_product_in_the_gas_eV": {"r²SCAN+rVV10": 0.28, "rev-vdW-DF2": 0.39, "optB88-vdW": 0.29, "HSE06-D3(BJ)": 0.1, "ωB97M-V": 0.25, "spread": "0.29 eV (104%)"}, "desorption_barrier_of_the_by_product_eV": {"r²SCAN+rVV10": 0.63, "rev-vdW-DF2": 0.58, "optB88-vdW": 0.65, "HSE06-D3(BJ)": 0.58, "ωB97M-V": 0.6, "spread": "0.07 eV (11%)"}, "vibrations": "calculated", "log10_prefactor_per_second_at_250_C": 13.2}, "other_reactions": [{"equation": "aniline → aniline*, which only swaps a proton with the face", "doubts": ["Some of these results are doubtful; see the notes after them."], "r²SCAN+rVV10": {"reaction_energy_eV": -1.37}, "notes_on_the_results": {"doubts": ["At 250 °C its product mostly falls back.", "Its saddle is very loose, or another motion's.", "Bonds other than its own changed too, and the energies include that.", "Its product is the whole molecule again, so its energy is no scission's, and its rate is only that of the swap."]}}]}}, "inhibitor_layers": {"Cu(111)": {"form": "a layer of C₆H₆N from aniline, held by N–Cu bonds (aniline → C₆H₆N* + ½ H₂)", "height_Å": 6.4, "bonds_to_the_face": {"N–Cu": {"for_each_molecule": 2.0, "mean_Å": 2.04}}, "share_of_the_face_hidden_from_above": 1.0, "widest_opening_from_above_Å": 0.1, "widest_opening_with_one_missing_Å": 1.8, "energy_of_adding_the_first_eV": {"r²SCAN+rVV10": -0.46, "rev-vdW-DF2": -0.1, "optB88-vdW": -0.18, "spread": "0.36 eV (78%)"}, "loss_by_H₂O": {"equation": "C₆H₆N* + H₂O → aniline + OH*", "doubts": ["Some of these results are doubtful; see the notes after them."], "reaction_energy_with_the_by_product_in_the_gas_eV": {"r²SCAN+rVV10": 0.24, "rev-vdW-DF2": 0.18, "optB88-vdW": 0.34, "spread": "0.16 eV (67%)"}, "the_same_with_the_product_settled_to_a_lower_form_which_the_rates_do_not_use_eV": {"r²SCAN+rVV10": 0.1, "rev-vdW-DF2": 0.03, "optB88-vdW": 0.17, "spread": "0.14 eV (140%)"}, "vibrations": "calculated", "log10_rate_per_molecule_per_second": {"r²SCAN+rVV10": [0.7, 0.9, 1.0], "rev-vdW-DF2": [-0.9, -0.4, 0.0], "optB88-vdW": [-0.5, 0.0, 0.3], "spread": [1.6, 1.0]}, "notes_on_the_results": {"doubts": ["The layer is crowded, in that its weakest molecule gains 0.6 eV less than a lone one in r²SCAN+rVV10. Any one molecule's loss can relieve that, so a fast loss may only thin the layer."]}}, "notes_on_the_results": {"doubts": ["At 200 °C, with the inhibitor at 100 Pa and what it gives off at 0.1 Pa, this layer's free energy is about 1.2 eV a cell above that of the clean face, by r²SCAN+rVV10 and a lone molecule's thermal terms. So it would fill only with more of the inhibitor, or less of that gas."]}}, "HfO₂": {"form": "a layer of C₆H₆N from aniline, held by N–Hf bonds, in place of some of the face's OH (aniline + OH* → C₆H₆N* + H₂O)", "molecules_in_the_cell": 5, "molecules_per_nm2": 4.2, "height_Å": 4.2, "bonds_to_the_face": {"N–Hf": {"for_each_molecule": 1.6, "mean_Å": 2.26}}, "share_of_the_face_hidden_from_above": 0.95, "widest_opening_from_above_Å": 1.2, "widest_opening_with_one_missing_Å": 2.3, "face's_protons_left_in_the_cell": {"O–H": 3}, "energy_of_adding_the_first_eV": {"r²SCAN+rVV10": 0.23, "rev-vdW-DF2": 0.34, "optB88-vdW": 0.24, "HSE06-D3(BJ)": 0.04, "ωB97M-V": 0.19, "spread": "0.30 eV (130%)"}, "loss_by_heat": {"equation": "C₆H₆N* + H* → aniline", "doubts": ["Some of these results are doubtful; see the notes after them."], "reaction_energy_with_the_by_product_in_the_gas_eV": {"r²SCAN+rVV10": 1.11, "rev-vdW-DF2": 0.84, "optB88-vdW": 1.06, "HSE06-D3(BJ)": 1.26, "ωB97M-V": 1.13, "spread": "0.42 eV (38%)"}, "vibrations": "calculated and estimated", "log10_rate_per_molecule_per_second": {"r²SCAN+rVV10": [4.8, 6.9], "rev-vdW-DF2": [4.3, 6.7, 8.0], "optB88-vdW": [0.9, 4.2, 6.4], "HSE06-D3(BJ)": [0.2, 3.6, 5.9], "ωB97M-V": [0.3, 3.7, 6.0]}, "notes_on_the_results": {"doubts": ["A stretch of its way has no located saddle, and a higher one may lie there.", "Its top has no imaginary vibration among the atoms that were moved, so it's very flat, or needs more of the face to move.", "The layer is crowded, in that its weakest molecule gains 0.5 eV less than a lone one in r²SCAN+rVV10. Any one molecule's loss can relieve that, so a fast loss may only thin the layer."]}}, "loss_by_H₂O": {"equation": "C₆H₆N* + H₂O → aniline + OH*", "doubts": ["Some of these results are doubtful; see the notes after them."], "reaction_energy_with_the_by_product_in_the_gas_eV": {"r²SCAN+rVV10": -0.2, "rev-vdW-DF2": -0.23, "optB88-vdW": -0.03, "HSE06-D3(BJ)": 0.04, "ωB97M-V": -0.04, "spread": "0.27 eV (135%)"}, "vibrations": "calculated", "log10_rate_per_molecule_per_second": {"r²SCAN+rVV10": [4.2, 4.4, 4.0], "rev-vdW-DF2": [3.8, 3.4, 3.1], "optB88-vdW": [4.4, 4.0, 3.7], "HSE06-D3(BJ)": [3.1, 2.9, 2.7], "ωB97M-V": [3.3, 3.4, 3.1]}, "notes_on_the_results": {"doubts": ["A stretch of its way has no located saddle, and a higher one may lie there.", "One of its bonds parts where no saddle was located, so its saddle is that of another stage.", "The layer is crowded, in that its weakest molecule gains 0.5 eV less than a lone one in r²SCAN+rVV10. Any one molecule's loss can relieve that, so a fast loss may only thin the layer."]}}, "notes_on_the_results": {"doubts": ["At 200 °C, with the inhibitor at 100 Pa and what it gives off at 0.1 Pa, this layer's free energy is about 1.2 eV a cell above that of the clean face, by r²SCAN+rVV10 and a lone molecule's thermal terms. So it would fill only with more of the inhibitor, or less of that gas."]}}}, "precursor_on_a_full_layer": {"Cu(111)": {"note": "These take the layer as given, though r²SCAN+rVV10 doesn't show it to stay at 350 °C.", "cell": "1.48 nm², with 212 atoms in the slab and its layer, 2×2 k-points and a cutoff of 540 eV", "not_searched": ["The clean face's reaction Hf(MeCp)₂Me(OMe) → C₁₄H₁₉HfO* + H*, by C–H scission wasn't searched here.", "The products of scission of its Hf–Me bond didn't keep their bonds as DFT relaxed them."], "whole_molecule": {"held_by": "no bond or hydrogen bond, going by distances", "shortest_distances_Å": {"its H to an inhibitor's H": 2.2}, "height_of_its_Hf_above_the_undisturbed_layer's_highest_heavy_atom_Å": 4.1, "bader_charge_of_the_bound_molecule_e": 0.0, "binding_energy_eV": {"r²SCAN+rVV10": -0.61, "rev-vdW-DF2": -0.55, "optB88-vdW": -0.82, "spread": "0.27 eV (44%)"}, "vibrations": "estimated", "desorption": {"log10_rate_constant_per_second": {"r²SCAN+rVV10": [12.9, "at once", "at once"], "rev-vdW-DF2": ["at once", "at once", "at once"], "optB88-vdW": [10.3, 11.9, 13.0]}}}}, "HfO₂": {"note": "These take the layer as given, though r²SCAN+rVV10 doesn't show it to stay at 150 or 250 or 350 °C.", "cell": "1.19 nm², with 160 atoms in the slab and its layer, 1×1 k-points and a cutoff of 540 eV", "not_searched": ["The clean face's reaction Hf(MeCp)₂Me(OMe) → Hf(MeCp)₂(OMe)* + Me* wasn't searched here."], "whole_molecule": {"held_by": "no bond or hydrogen bond, going by distances", "shortest_distances_Å": {"its Hf to an inhibitor's H": 3.28}, "height_of_its_Hf_above_the_undisturbed_layer's_highest_heavy_atom_Å": 1.6, "bader_charge_of_the_bound_molecule_e": -0.01, "binding_energy_eV": {"r²SCAN+rVV10": -0.81, "rev-vdW-DF2": -0.69, "optB88-vdW": -1.01, "HSE06-D3(BJ)": -0.86, "ωB97M-V": -0.94, "spread": "0.32 eV (40%)"}, "vibrations": "estimated", "desorption": {"log10_prefactor_per_second_at_250_C": 18.8, "log10_rate_constant_per_second": {"r²SCAN+rVV10": [10.5, 12.1, "at once"], "rev-vdW-DF2": [11.8, "at once", "at once"], "optB88-vdW": [8.0, 10.1, 11.5], "HSE06-D3(BJ)": [9.9, 11.6, 12.7], "ωB97M-V": [8.9, 10.8, 12.1], "spread": [3.8, null, null]}}}}}, "precursor_on_a_layer_with_one_molecule_missing": {"Cu(111)": {"note": "These take the layer as given, though r²SCAN+rVV10 doesn't show it to stay at 350 °C.", "cell": "1.48 nm², with 199 atoms in the slab and its layer, 2×2 k-points and a cutoff of 540 eV", "not_searched": ["The clean face's reaction Hf(MeCp)₂Me(OMe) → C₁₄H₁₉HfO* + H*, by C–H scission wasn't searched here."], "whole_molecule": {"held_by": "no bond or hydrogen bond, going by distances", "shortest_distances_Å": {"its H to an inhibitor's C": 2.57}, "height_of_its_Hf_above_the_undisturbed_layer's_highest_heavy_atom_Å": 4.1, "bader_charge_of_the_bound_molecule_e": 0.0, "binding_energy_eV": {"r²SCAN+rVV10": -0.62, "rev-vdW-DF2": -0.55, "optB88-vdW": -0.84, "spread": "0.29 eV (47%)"}, "vibrations": "estimated", "desorption": {"log10_rate_constant_per_second": {"r²SCAN+rVV10": [12.7, "at once", "at once"], "rev-vdW-DF2": ["at once", "at once", "at once"], "optB88-vdW": [10.1, 11.7, 12.9]}}}}, "HfO₂": {"note": "These take the layer as given, though r²SCAN+rVV10 doesn't show it to stay at 150 or 250 or 350 °C.", "cell": "1.19 nm², with 149 atoms in the slab and its layer, 1×1 k-points and a cutoff of 540 eV", "not_searched": ["The clean face's reaction Hf(MeCp)₂Me(OMe) → Hf(MeCp)₂(OMe)* + Me* wasn't searched here."], "whole_molecule": {"held_by": "no bond or hydrogen bond, going by distances", "shortest_distances_Å": {"its C to an inhibitor's H": 2.48}, "height_of_its_Hf_above_the_undisturbed_layer's_highest_heavy_atom_Å": 0.6, "bader_charge_of_the_bound_molecule_e": -0.02, "binding_energy_eV": {"r²SCAN+rVV10": -0.91, "rev-vdW-DF2": -0.73, "optB88-vdW": -1.13, "HSE06-D3(BJ)": -0.99, "ωB97M-V": -1.11, "spread": "0.40 eV (44%)"}, "vibrations": "estimated", "desorption": {"log10_prefactor_per_second_at_250_C": 18.8, "log10_rate_constant_per_second": {"r²SCAN+rVV10": [9.2, 11.1, 12.3], "rev-vdW-DF2": [11.4, 12.9, "at once"], "optB88-vdW": [6.6, 9.0, 10.5], "HSE06-D3(BJ)": [8.2, 10.3, 11.6], "ωB97M-V": [6.8, 9.1, 10.6], "spread": [4.8, 3.9, null]}}}, "fastest_reaction_by_r²SCAN+rVV10_at_250_C": {"equation": "O–H* + Hf(MeCp)₂Me(OMe) → O–Hf(MeCp)₂Me* + MeOH", "doubts": ["Some of these results are doubtful; see the notes after them."], "sort": "exchange of its OMe with the face's O–H", "lengths_at_its_top_Å": {"O–H, parting": 1.21, "H–O, forming": 1.2, "Hf–O, forming": 2.41}, "desorption_barrier_of_the_by_product_eV": {"r²SCAN+rVV10": 0.46, "rev-vdW-DF2": 0.4, "optB88-vdW": 0.48, "HSE06-D3(BJ)": 0.43, "ωB97M-V": 0.47, "spread": "0.08 eV (17%)"}, "vibrations": "estimated", "log10_prefactor_per_second_at_250_C": 9.9, "notes_on_the_results": {"doubts": ["Its saddle wasn't followed down to the reactants and the products.", "The search drew one of the face's own O atoms 2.3 Å up, and the energies include that. No barrier to that was calculated.", "The search drew one of the face's own O atoms 2.3 Å up in the products, and the energies include that. No barrier to that was calculated.", "Other bonds changed too, or an inhibitor was pushed up, and the energies include that."]}}, "other_reactions": [{"equation": "O–H* + Hf(MeCp)₂Me(OMe) → O–Hf(MeCp)₂(OMe)* + CH₄", "doubts": ["Some of these results are doubtful; see the notes after them."], "notes_on_the_results": {"doubts": ["Its saddle wasn't followed down to the reactants and the products.", "The search drew one of the face's own O atoms 2.1 Å up, and the energies include that. No barrier to that was calculated.", "The search drew one of the face's own O atoms 2.3 Å up in the products, and the energies include that. No barrier to that was calculated.", "Other bonds changed too, or an inhibitor was pushed up, and the energies include that."]}}, {"equation": "[C₆H₆N]* + Hf(MeCp)₂Me(OMe) → Me* + [C₆H₆N]Hf(MeCp)₂(OMe), where the inhibitor's group is in square brackets", "doubts": ["Some of these results are doubtful; see the notes after them."], "notes_on_the_results": {"doubts": ["Other bonds changed too, or an inhibitor was pushed up, and the energies include that."]}}]}}, "comparison": {"about": "These are calculated steps on ideal slabs, and no forecast of whether or where a film grows, even where the methods agree. A rule that we built on such steps called 22 of 50 published cases of selective deposition rightly (44%), where always saying “no selectivity” gets 25. What follows comes from the same states as the rates above. The precursor's uptake is how often an empty site gains it for at least a second. Where the bound molecule stays that long, every collision is assumed to count, less any that a calculated saddle before that state turns back. Otherwise it's the collisions times the chance of its likeliest reaction that leaves its central atom there. It has a range where a product can fall back or carry that atom off, or where the whole molecule, if it ignored its neighbours, would fill most sites but leaves within a second, as the further step that uses that state up takes a second or no time. Where r²SCAN+rVV10 has a by-product leave within that second, its calculated exit is the further step, and gives no range. By our own criterion the inhibitor stays where a lone molecule takes the layer's form within 100 s at 100 Pa, and then can't return to the gas within a second. A form that loses an H to a metal, or an acidic one to a bare metallic nitride's N or a metal's adsorbed O (whose hop to the metal is assumed), stays instead unless it's over 0.2 eV uphill in free energy, with that H adsorbed or gone as H₂ at 0.1 Pa, and always where we lack the H's energy. The layer is then taken to be complete, unless heat removes one of its molecules, or takes one over the top of a scission on a metal (other than a β hydrogen's), within a second, which may only thin it, and the precursor then has no rate. Nor has it where a form that wouldn't last crosses such a top, or loses one of two fragments other than H, sooner than it returns to the gas. Otherwise, where no form stays the surface is taken to be clean, though a few molecules may still break there, and where only another form does, whose layer wasn't calculated, the precursor has no rate. A layer is full by our own cut-off on what a further molecule gains, and a missing molecule's site is as it was before the inhibitor came. Further bonds, cross-links and reactions of a molecule's leftover ligands are left out, and only a few sorts of loss were searched. A form that has given off a by-product is assumed not to return, though on a hydroxylated oxide it might, by taking a neighbouring OH's proton.", "the_inhibitor's_fate": {"Cu(111)": {"note": "These leave out its decomposition, which has no calculated rate.", "r²SCAN+rVV10": ["stays but may not fill its layer", "stays only if its by-product can't return", "doesn't stay"], "rev-vdW-DF2": ["doesn't stay", "doesn't stay", "doesn't stay"], "optB88-vdW": ["doesn't stay", "doesn't stay", "doesn't stay"]}, "HfO₂": {"r²SCAN+rVV10": ["thins or decomposes", "thins or decomposes", "thins or decomposes"], "rev-vdW-DF2": ["thins or decomposes", "thins or decomposes", "thins or decomposes"], "optB88-vdW": ["thins or decomposes", "thins or decomposes", "thins or decomposes"], "HSE06-D3(BJ)": ["thins or decomposes", "thins or decomposes", "thins or decomposes"], "ωB97M-V": ["reacts too slowly to stay", "thins or decomposes", "thins or decomposes"]}}, "log10_of_the_precursor's_uptake_on_Cu(111)_over_that_on_HfO₂": {"without the inhibitor": {"r²SCAN+rVV10": ["-5.3 to 1.2", "-3.3 to 1.7", "-2.9 to 1.4"], "rev-vdW-DF2": ["-7.8 to 0.4", "-6.5 to 0.2", "-5.3 to 0.3"], "optB88-vdW": ["-10.3 to -1.0", "-9.7 to -0.9", "-6.5 to -0.9"], "spread": [5.0, 6.4, 3.6]}}, "at_250_C": {"the inhibitor": "By r²SCAN+rVV10, on Cu(111) the inhibitor stays only if its by-product can't return, and on HfO₂ it thins or decomposes. On Cu(111) the layer's form lasts only if the H that it loses is carried off. On Cu(111) H₂O removes a better-held molecule of the layer in about 10^-1 s (C₆H₆N* + H₂O → aniline + OH*, +0.2 eV), which may only thin it, as it's crowded. What that leaves can differ from the calculated gap. On Cu(111) the full layer's free energy is about 1.7 eV a cell above that of the clean face, with its by-product at 0.1 Pa, so it may not fill. On Cu(111) no rate is given for the layer's loss by heat. On HfO₂ heat removes a better-held molecule of the layer in very roughly 10^-5 s (C₆H₆N* + H* → aniline, +1.1 eV). What that leaves can differ from the calculated gap. On HfO₂ H₂O removes a better-held molecule of the layer in very roughly 10^-4 s (C₆H₆N* + H₂O → aniline + OH*, -0.2 eV). What that leaves can differ from the calculated gap. By rev-vdW-DF2 and optB88-vdW, on Cu(111) it doesn't stay.", "without the inhibitor": "By r²SCAN+rVV10, on Cu(111) the precursor is taken up by reacting (Hf(MeCp)₂Me(OMe) → C₁₄H₁₉HfO* + H*, by C–H scission), at about 10^-2 s⁻¹, or at very roughly 10^3 s⁻¹ if the product of another path (Hf(MeCp)₂Me(OMe) → Hf(MeCp)₂(OMe)* + Me*), which can fall back, is used up at once. On Cu(111) that holds only if the H that it loses doesn't return. On HfO₂ the precursor is taken up by reacting (O–H* + Hf(MeCp)₂Me(OMe) → O–Hf(MeCp)₂Me* + MeOH), at about 10^1 s⁻¹. On HfO₂ that reaction may have an easier way than the one that is given, so the rate may be too low. Its calculated uptake is left undecided between the two by all 3 methods."}}, "run_times": {"about": "Measured hours of all the calculations that this pair draws on, most of which other records share. A card is a GPU.", "programs": ["dft", "dft", "PET-MAD-S 1.6.0", "dft-python", "simple-dftd3 1.7"], "r²SCAN+rVV10": {"core_hours": 2880.68}, "rev-vdW-DF2": {"core_hours": 275.1}, "optB88-vdW": {"core_hours": 281.61}, "HSE06-D3(BJ)": {"core_hours": 38.52, "card_hours": 0.34}, "ωB97M-V": {"core_hours": 264.52, "card_hours": 0.55}, "searches, and other runs": {"core_hours": 1205.86, "card_hours": 0.36}}}